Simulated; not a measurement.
{"formula": "Sr6SeS5", "space_group": "C2/m", "property": "point defect", "of": {"defect": "S vacancy", "site": ["S", "4g", 0, 0.3333, 0]}, "method": {"name": "HSE06 supercell at one k-point, with the atoms held where r²SCAN+rVV10 left them after a search in PBEsol, and corrected for its size", "program": "VASP 6.6.1, with our DFT code for the band gap and the permittivities, and pydefect 0.10.1 for the correction", "known_error": "Seven anion vacancies' levels were 0.5 eV from measured ones on average."}, "notes": ["The remaining notes are on the crystal's structure and ground state.", "The gap in r²SCAN+rVV10 is typically 20 to 30% too narrow, by our tests."], "caution": "Some of these results are doubtful; see the notes after them.", "structure": {"cell": {"a": 7.416, "b": 12.844, "c": 7.414, "beta": 109.48}, "sites": [["Sr", "4i", 0.2543, 0, 0.7466], ["Sr", "8j", 0.2464, 0.3306, 0.7477], ["Se", "2a", 0, 0, 0], ["S", "2d", 0, 0.5, 0.5], ["S", "4g", 0, 0.3333, 0], ["S", "4h", 0, 0.1659, 0.5]], "relaxed_in": "r²SCAN+rVV10", "starting_structure": "a calculated one from the Alexandria database"}, "values": {"host_band_gap_eV": 3.35, "stable_charges": [2, 1, 0], "further_charges_may_be_stable": true, "transition_levels": [{"charges": "+2/+1", "above_valence_band_eV": 1.7, "below_conduction_band_eV": 1.66}, {"charges": "+1/0", "above_valence_band_eV": 2.84, "below_conduction_band_eV": 0.51}]}, "ground_state": {"method": "r²SCAN+rVV10", "program": "our DFT code", "energy_above_hull_meV_per_atom": 4, "magnetic_order": "none"}, "notes_on_the_results": {"notes": ["Charges from +2 to 0 were calculated, in a supercell of 48 atoms whose images lie 11.3 Å apart. There, at one mean-value k-point, away from Γ, VASP relaxed eight defect structures with PBEsol, and then, with r²SCAN+rVV10, the best at each charge that the defect held. A relaxation stops, often at its first step in the second functional, once it is predicted to gain under 4 meV more in the first or 8 meV in the second, and that gain is counted. One that runs out of steps may have up to 50 meV left. The size correction (after Kumagai and Oba) uses a static permittivity of 10.3. Of three sites it is on the one that is lowest at a charge of +2, by 0.09 and 0.10 eV in PBEsol. Its other charges were started only there, and on another site its levels may differ.", "VASP then ran HSE06 on three of the defect's structures and on the perfect cell, with the atoms held. Those are the states that were stable in r²SCAN or might become so, and the hybrid hasn't tested any other charge. The valence-band top is the perfect cell's highest level, moved by r²SCAN's step from its k-point to the true top, and the gap of 3.4 eV is HSE06's by our DFT code.", "As the Fermi level rises through the gap, the defect's charge goes from +2 to +1, then 0. (+2/+1) lies 1.70 eV above the valence-band top and 1.66 eV below the conduction-band bottom. (+1/0) lies 2.84 eV above the valence-band top and 0.51 eV below the conduction-band bottom. No negative state was found to be stable in the gap.", "Counting from the valence-band top, the study from r²SCAN+rVV10's energies, in the same gap, has (+2/+1) at 1.57 eV; (+1/0) at 2.86 eV.", "At a charge of +2, its 6 nearest Sr (at first 3.02 Å away) move about 0.25 Å outwards. At a charge of +1, with one unpaired electron and 66% of the atoms' spin on six Sr, its 6 nearest Sr (at first 3.02 Å away) move about 0.1 Å outwards. At a charge of 0, its 6 nearest Sr (at first 3.02 Å away) move by under 0.05 Å on average.", "No run was made at a negative charge, since the search stops where PBEsol shows no level of the defect's own for more electrons, so such a state isn't ruled out.", "HSE06 often makes so wide a gap too narrow, by a few tenths of an eV or, in the widest, by over 2 eV, so levels may lie further from one edge or both than is given, and one just inside the true gap may be missed."]}, "run_times": {"this_property": ["Our DFT code, r²SCAN single point, 2 runs (12 atoms): 9 s (3×3×3 k-mesh) and 21 s (5×5×5 k-mesh) on 4 vCPUs (AMD EPYC).", "Our DFT code, r²SCAN single point with band energies (12 atoms, 3×3×3 k-mesh, bands at 77 k-points): 9 s on 16 vCPUs (AMD EPYC).", "Our DFT code, r²SCAN single point with band energies, 2 runs (12 atoms, 3×3×3 k-mesh): 11 s (bands at 17 k-points) and 13 s (bands at 18 k-points) on 4 vCPUs (AMD EPYC).", "Our DFT code, HSE06 single point with band energies, 2 runs (12 atoms, 3×3×3 k-mesh): 45 s (bands at 3 k-points) and 54 s (bands at 1 k-point) on 16 vCPUs (AMD EPYC).", "Our DFT code, r²SCAN single point with band energies (12 atoms, 4×4×4 k-mesh, bands at 4 k-points): 11 s on 4 vCPUs (AMD EPYC).", "Our DFT code, r²SCAN DFPT Γ-point phonons, permittivity and Born charges with their ground state (12 atoms, 3×3×3 k-mesh, further k-points of its own for the field's response): 36 s on 16 vCPUs (AMD EPYC).", "pydefect, finite-size charge corrections, 10 runs: 2 to 3 s each on 4 vCPUs, summing to 21 s.", "Its runs, timed or not, include those on the perfect crystal, and the semilocal search for the defect's structures."]}}